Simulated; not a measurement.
{"formula": "PdRhSe4", "space_group": "P2/m", "property": "relaxed structure and formation energy", "method": {"name": "r²SCAN+rVV10", "program": "dft", "known_error": "On layered crystals in our tests, it missed measured formation enthalpies by 0.08 eV per atom and volumes by 1.9% on average. Its competing phases and elements may have used any of our builds. Put on one zero, their energies agreed within 0.13 meV per atom in nine of ten, but about one magnetic run in fifty ended in another state."}, "notes": ["The hull is built from a list of measured and predicted phases of these elements, in the same method. Most of those were relaxed by a learned potential and then loosely by DFT, which in a few left the potential's cell as it was.", "In our tests the cohesive energies of 22 transition metals missed by 0.4 eV per atom on average, and a compound carries its elements' errors in proportion.", "The states at the Fermi level are averaged over about 0.1 eV.", "A label such as Se1 counts that element's sites, in the structure's order.", "The formation energy is relative to fcc Pd (ferromagnetic in r²SCAN+rVV10, unlike the real metal; the moments lower that metal by about 10 meV per Pd atom), fcc Rh and trigonal Se.", "Our list of phases has no other structure of this formula, so none was compared."], "values": {"formation_energy_eV_per_atom": -0.41, "energy_above_hull_meV_per_atom": 18, "cohesive_energy_eV_per_atom": 3.92, "band_gap_eV": 0.0, "states_at_fermi_level_per_eV_per_atom": 0.27, "unenhanced_sommerfeld_coefficient_mJ_per_K2_per_mol_of_atoms": 0.63, "density_g_per_cm3": 7.39, "volume_Å3_per_atom": 19.66, "magnetic_order": "none", "dimensions_of_bonding": 2, "is_polar": false, "nearest_neighbours_Å": {"Rh–Se": 2.46, "Pd–Se": 2.5}, "neighbours": {"Pd": "6 Se (4 at 2.50 and 2 at 2.56 Å) [PdSe₆ octahedron, angles 83 to 97°]", "Rh": "6 Se (2 at 2.46 and 4 at 2.48 Å) [RhSe₆ octahedron, angles 83 to 97°]", "Se1": "2 Rh at 2.48 Å and 1 Pd at 2.56 Å", "Se2": "1 Rh at 2.46 Å and 2 Pd at 2.50 Å"}, "shortest_distances_of_other_pairs_Å": {"Pd–Rh": 3.71, "Pd–Pd": 3.71, "Rh–Rh": 3.71}, "lowest_mixture_of_other_formulas": [{"formula": "Rh3Se8", "space_group": "R-3", "share_of_atoms": 0.611, "formation_energy_eV_per_atom": -0.474, "structure_is_from": "the Materials Project"}, {"formula": "PdSe", "space_group": "P4_2/m", "share_of_atoms": 0.222, "formation_energy_eV_per_atom": -0.378, "structure_is_from": "the Materials Project"}, {"formula": "PdSe2", "space_group": "P-3m1", "share_of_atoms": 0.167, "formation_energy_eV_per_atom": -0.323, "structure_is_by_analogy": true}], "energy_above_that_mixture_meV_per_atom": 18}, "structure": {"cell": {"a": 4.957, "b": 3.708, "c": 6.421, "beta": 91.68}, "sites": [["Pd", "1a", 0, 0, 0], ["Rh", "1f", 0, 0.5, 0.5], ["Se", "2m", 0.2636, 0, 0.3497], ["Se", "2n", 0.2555, 0.5, 0.835]], "relaxed_in": "r²SCAN+rVV10", "before_relaxation": {"source": "a calculated one from the Alexandria database", "space_group": "P2/m", "cell": {"a": 4.978, "b": 3.766, "c": 6.506, "beta": 90.96}, "sites": [["Pd", "1a", 0, 0, 0], ["Rh", "1f", 0, 0.5, 0.5], ["Se", "2m", 0.2615, 0, 0.3466], ["Se", "2n", 0.2547, 0.5, 0.8323]]}}, "notes_on_the_results": {"notes": ["DFT reaches this structure both by itself and after a learned potential has taken the relaxation's first steps. No distortion of lower symmetry was looked for, except any that an order of spins or orbitals brings, so the crystal may be unstable against one.", "Through its 6 Se, Pd shares edges with 2 Pd and 4 Rh. Through its 6 Se, Rh shares edges with 4 Pd and 2 Rh.", "The strongest bonds, judged by their lengths, form layers, and the shortest contact between those is Se–Se at 2.99 Å.", "The PdSe₂ in the mixture lies 9 meV per atom below a measured form, which is in space group Pbca (COD 1539273).", "No lower state came from starting with parallel or opposed spins."]}, "run_times": {"relaxation_and_ground_state": ["The learned potential PET-MAD, first guess at the structure, which DFT may not use (6 atoms): 12 s on 4 vCPUs (AMD EPYC).", "r²SCAN+rVV10 single point, 8 runs (6 atoms): from 10 s (280 k-points, light settings) to 18 s (280 k-points, spin-polarised, light settings) on 4 vCPUs (AMD EPYC), summing to 1.8 min.", "r²SCAN+rVV10 single point, 5 runs (12 atoms, spin-polarised, light settings): from 8 s to 16 s (both of those: 144 k-points) on 16 vCPUs (AMD EPYC), summing to 59 s.", "r²SCAN+rVV10 relaxation, 3 runs (6 atoms): from 14 s (320 k-points, 7 steps) to 24 s (720 k-points, 8 steps) on 16 vCPUs (AMD EPYC), summing to 53 s.", "r²SCAN+rVV10 relaxation, 2 runs (6 atoms, 120 k-points): 10 s (4 steps) and 14 s (5 steps) on 4 vCPUs (AMD EPYC).", "r²SCAN+rVV10 single point with band energies (6 atoms, 378 k-points, bands at 496 k-points): 10 s on 16 vCPUs (AMD EPYC).", "Together these used 42 vCPU-minutes."]}}